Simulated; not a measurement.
{"formula": "CuMn2O4", "space_group": "I4_1/amd", "property": "surface energy and work function", "of": {"face": "(0 0 1)", "terminations": ["half a plane of Cu, with 2 O at 0.90 Å beneath it as cut", "half a plane of Cu, with 2 O at 0.90 Å beneath it as cut"]}, "method": {"name": "r²SCAN on a slab", "program": "dft", "known_error": "In our r²SCAN tests on four faces of Fe and Ni, work functions were 0.25 to 1.0 eV too low, and Fe's mean surface energy matched measurement; other magnets' are untested."}, "notes": ["The slab was started in the crystal's magnetic order, and no other was tried at the face.", "The surface stress is rough: in our test on one face of a metal, it went from 0.8 to 1.9 N/m with the mesh and the thickness.", "The moments are sizes, for each element's outermost atoms, however deep those lie. Each is within a sphere whose radius is about 0.4 of its atom's shortest bond, so a change in that bond at the face changes the value by that alone.", "The cut leaves half of one plane on each side, and a face that ends in a whole plane can have very different values.", "The cut breaks 11.2 Mn–O (1.91 Å) and 5.6 Cu–O (1.99 Å) bonds per nm², for the two new faces together.", "The slab's two sides end in the same planes, but their atoms may lie differently, so its energy and stress are their means, and any pair of numbers has one for each.", "The slab's atoms weren't shaken in DFT, so any distortion that orders the orbitals at the face may have been missed. In our tests with a U on six faces whose ions have a choice of orbitals, shaking lowered two surface energies, by 12 and 23%.", "The slab is bare and stoichiometric. A learned potential (PET-OMat) chose its cut and starting positions, from which r²SCAN relaxed it, with its middle held. A reconstruction may have been missed, and no other thickness was tried.", "The remaining notes are on the crystal's structure and ground state.", "r²SCAN binds monovalent Cu in oxides too weakly against divalent Cu and the metal, by about 0.1 eV for each Cu atom in our test against measurement. So it makes Cu₂O unstable against CuO and Cu, though the real one is stable.", "Without a U, r²SCAN can turn an insulating oxide or halide with moments into a metal.", "r²SCAN can give a metal moments that are too large, or that the real one lacks, and can choose the wrong order."], "caution": "Some of these results are doubtful; see the notes after them.", "structure": {"origin_choice": 2, "cell": {"a": 5.987, "c": 7.997}, "sites": [["Cu", "4a", 0, 0.75, 0.125], ["Mn", "8d", 0, 0, 0.5], ["O", "16h", 0, 0.0272, 0.262]], "relaxed_in": "r²SCAN", "starting_structure": "a calculated one from the Materials Project", "slab": {"atoms": 84, "thickness_A": 12.0, "surface_cell": {"a": 5.99, "b": 11.97, "gamma": 90.0}}}, "values": {"mean_surface_energy_J_per_m2": 0.74, "work_function_eV": [4.66, 4.54], "mean_tensile_surface_stress_averaged_over_directions_N_per_m": 3.1, "outer_atoms_move_out_from_slab_middle_A": [{"Cu": -0.63}, {"Cu": -0.67}], "moment_within_spheres_of_topmost_atoms_μB": [{"Mn": 3.21}, {"Mn": 3.23}], "their_moment_within_spheres_in_the_crystal_μB": [{"Mn": 2.98}, {"Mn": 2.98}]}, "ground_state": {"method": "r²SCAN", "program": "dft", "energy_above_hull_meV_per_atom": 28, "magnetic_order": "antiferromagnetic"}, "notes_on_the_results": {"notes": ["Relaxing moves Cu atoms by up to 1.2 Å, so the values are of a face that has rearranged, and may no longer end as it was cut.", "In r²SCAN+U (U = 1.7 eV on Mn) the crystal is a metal. Here it's relaxed and cut without the U, which our slabs keep only for closed shells, or for magnets with a clear gap. The slab's d or f electrons may still have settled in other orbitals than the crystal's, which isn't checked directly.", "Another cut of this face gives 0.76 J/m², as the mean of its two sides.", "Another cut of this face gives 0.75 J/m².", "The remaining notes are on the crystal's structure and ground state.", "The crystal's relaxation began in space group Fd-3m with 14 atoms in the primitive cell, and didn't keep that symmetry.", "Another structure of this formula, one from the Materials Project in space group Imma, lies 15 meV per atom below the crystal.", "Against the structure on which the magnetic orders were first compared, the lowest one's relaxation strains the crystal by up to 4.2%."]}, "run_times": {"this_property": ["The learned potential PET-OMat, first guess at the structure, which DFT may not use (14 atoms): 11 s on 4 vCPUs (AMD EPYC).", "The learned potential PET-OMat, screening and relaxations of candidate slabs, 4 runs: from 92 s (at most 134 atoms, 1 face) to 6.1 min (at most 96 atoms, 12 faces) on 16 vCPUs (AMD EPYC), summing to 15 min.", "r²SCAN relaxation in a fixed cell, 7 runs (spin-polarised, cell with vacuum): from 1.8 min (42 atoms, 49 k-points, 6 steps) to 10 min (84 atoms, 28 k-points, 12 steps) on 16 vCPUs (AMD EPYC), summing to 48 min.", "r²SCAN single point, 14 runs (spin-polarised): from 46 s (14 atoms, 1,400 k-points) to 9.3 min (84 atoms, 50 k-points, cell with vacuum) on 16 vCPUs (AMD EPYC), summing to 61 min.", "r²SCAN single point with band energies, 2 runs (84 atoms, spin-polarised, cell with vacuum): 7.9 min (49 k-points, bands at 16 k-points) and 8.1 min (60 k-points, bands at 22 k-points) on 16 vCPUs (AMD EPYC).", "Together these used 37 vCPU-hours.", "These runs were for 7 cuts of its faces together."]}}